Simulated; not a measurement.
{"series": "Rh(hfac)* + O* → Rh(CF3C(O)CC(CF3)O)* + OH* (hfac is hexafluoroacetylacetonate, C5HO2F6), on the clean faces of conductors", "what_changes": "the face", "about": "These values are gathered from the members' own records, and the series may have further members that aren't given here. A pair of members is compared in the methods that have both. The methods disagree on it if two put it in opposite orders, each by more than any stated margin, and it's otherwise too close to tell if one is within that margin. Signs are counted likewise. A percentage is null where the mean size is within the margin. Agreement between methods doesn't show that they're right.", "quantities": [{"quantity": "the reaction's energy, in eV", "methods_and_checks": ["Plane-wave PAW DFT. rev-vdW-DF2 made the structures and vibrations, from starts that learned potentials proposed, and r²SCAN+rVV10, optB88-vdW and RPBE are single points on those structures. optB88-vdW is close kin to rev-vdW-DF2, so their agreement shows little, and RPBE has no dispersion, so it binds large fragments too weakly. A star marks what is adsorbed. Each fragment is alone in its cell on a clean face, where a film that grows is crowded and rough. Energies are electronic, with no zero-point energy unless they say so. Against 9 binding energies of H, O and small molecules on Ru, Rh and Ir, derived from measurements, the mean absolute error was 0.33 eV (29% of the mean size) in rev-vdW-DF2, 0.49 (43%) in r²SCAN+rVV10, 0.33 (29%) in optB88-vdW and 0.29 (25%) in RPBE. In rev-vdW-DF2, all of them were too strong. RPBE's error is mostly that of NH₃ and two alkanes, which it binds too weakly or not at all. In rev-vdW-DF2, 7 differences between them of over 0.2 eV (0.61 on average) were 25% off, and 100% had the right sign. So rev-vdW-DF2 missed our pass mark (0.2 eV and 25%, with differences under 50% off and 85% right in sign). Trends between faces are barely tested. No measured case had a halogen, a precursor or a large ligand, or was on Mo or a compound. In all 26 whole reactions that were checked against tabulated enthalpies (of metal halides, carbonyls and RuO₄), all four methods put the way from the gaseous precursor to the film too far uphill, by a mean 1.6 to 1.9 eV a molecule (47% to 57% of the mean size). Their spread doesn't show this error, and how it's shared among the steps is unknown."], "members": [{"member": "Rh(100)", "note": "Rh(CF3C(O)CC(CF3)O)* has a ligand that touches its Rh only by another atom than the usual O, which is 3.32 Å away.", "rev-vdW-DF2": -0.17, "r²SCAN+rVV10": -0.26, "optB88-vdW": -0.12, "RPBE": -0.15}, {"member": "Rh(111)", "rev-vdW-DF2": 0.21, "r²SCAN+rVV10": 0.1, "optB88-vdW": 0.32, "RPBE": 0.36}, {"member": "Rh(211)", "rev-vdW-DF2": -0.06, "r²SCAN+rVV10": -0.05, "optB88-vdW": -0.04, "RPBE": -0.15}], "agreement": {"margin": 0.05, "all methods but RPBE": {"on_each_member's_sign": {"agree": 2, "disagree": 0, "too_close_to_tell": 1}, "on_each_pair's_order": {"agree": 3, "disagree": 0}}, "all methods": {"on_each_member's_sign": {"agree": 2, "disagree": 0, "too_close_to_tell": 1}, "on_each_pair's_order": {"agree": 2, "disagree": 0, "too_close_to_tell": 1}}, "r²SCAN+rVV10 against rev-vdW-DF2": {"on_each_member's_sign": {"agree": 2, "disagree": 0, "too_close_to_tell": 1}, "on_each_pair's_order": {"agree": 3, "disagree": 0}, "mean_difference": -0.0633, "mean_absolute_difference_as_percent_of_the_mean_size": 47.7, "mean_absolute_difference_in_changes_between_members_as_percent_of_their_mean_size": 31.6}, "optB88-vdW against rev-vdW-DF2": {"on_each_member's_sign": {"agree": 2, "disagree": 0, "too_close_to_tell": 1}, "on_each_pair's_order": {"agree": 3, "disagree": 0}, "mean_difference": 0.06, "mean_absolute_difference_as_percent_of_the_mean_size": 40.9, "mean_absolute_difference_in_changes_between_members_as_percent_of_their_mean_size": 23.7}, "RPBE against rev-vdW-DF2": {"on_each_member's_sign": {"agree": 3, "disagree": 0}, "on_each_pair's_order": {"agree": 2, "disagree": 0, "too_close_to_tell": 1}, "mean_difference": 0.0267, "mean_absolute_difference_as_percent_of_the_mean_size": 59.1, "mean_absolute_difference_in_changes_between_members_as_percent_of_their_mean_size": 63.2}}}, {"quantity": "the barrier, as the rise from the reactants to the highest of them, the top and the products, in eV", "methods_and_checks": ["Plane-wave PAW DFT. rev-vdW-DF2 made the structures and vibrations, from starts that learned potentials proposed, and r²SCAN+rVV10, optB88-vdW and RPBE are single points on those structures. optB88-vdW is close kin to rev-vdW-DF2, so their agreement shows little, and RPBE has no dispersion, so it binds large fragments too weakly. A star marks what is adsorbed. Each fragment is alone in its cell on a clean face, where a film that grows is crowded and rough. Energies are electronic, with no zero-point energy unless they say so. Against 15 barriers of small molecules on Ru, Rh, Ir and NiAl, derived from measurements (three are those of functionals that match molecular beams, one of them RPBE), the mean absolute error was 0.41 eV (46% of the mean size) in rev-vdW-DF2, 0.50 (55%) in r²SCAN+rVV10, 0.35 (39%) in optB88-vdW and 0.16 (18%) in RPBE. On average rev-vdW-DF2 put the 7 from the gas 0.56 eV (77%) too low, the 5 splittings on the surface 0.29 eV (31%) too low and the 3 recombinations 0.28 eV (22%) too high. In rev-vdW-DF2, 29 differences between them of over 0.2 eV (0.87 on average) were 58% off, and 86% had the right sign. So rev-vdW-DF2 missed our pass mark (0.2 eV and 25%, with differences under 50% off and 85% right in sign). RPBE met it. Trends between faces are barely tested. No measured case had a halogen, a precursor or a large ligand, or was on Mo or a silicide. In all 26 whole reactions that were checked against tabulated enthalpies (of metal halides, carbonyls and RuO₄), all four methods put the way from the gaseous precursor to the film too far uphill, by a mean 1.6 to 1.9 eV a molecule (47% to 57% of the mean size). Their spread doesn't show this error, and how it's shared among the steps is unknown."], "members": [{"member": "Rh(100)", "note": "Rh(CF3C(O)CC(CF3)O)* has a ligand that touches its Rh only by another atom than the usual O, which is 3.32 Å away. ", "rev-vdW-DF2": 1.2, "r²SCAN+rVV10": 1.26, "optB88-vdW": 1.26, "RPBE": 1.3}, {"member": "Rh(111)", "rev-vdW-DF2": 1.76, "r²SCAN+rVV10": 1.78, "optB88-vdW": 1.86, "RPBE": 1.95}, {"member": "Rh(211)", "rev-vdW-DF2": 1.99, "r²SCAN+rVV10": 2.08, "optB88-vdW": 2.04, "RPBE": 1.98}], "agreement": {"margin": 0.05, "all methods but RPBE": {"on_each_member's_sign": {"agree": 3, "disagree": 0}, "on_each_pair's_order": {"agree": 3, "disagree": 0}}, "all methods": {"on_each_member's_sign": {"agree": 3, "disagree": 0}, "on_each_pair's_order": {"agree": 2, "disagree": 0, "too_close_to_tell": 1}}, "r²SCAN+rVV10 against rev-vdW-DF2": {"on_each_member's_sign": {"agree": 3, "disagree": 0}, "on_each_pair's_order": {"agree": 3, "disagree": 0}, "mean_difference": 0.0567, "mean_absolute_difference_as_percent_of_the_mean_size": 3.4, "mean_absolute_difference_in_changes_between_members_as_percent_of_their_mean_size": 8.9}, "optB88-vdW against rev-vdW-DF2": {"on_each_member's_sign": {"agree": 3, "disagree": 0}, "on_each_pair's_order": {"agree": 3, "disagree": 0}, "mean_difference": 0.07, "mean_absolute_difference_as_percent_of_the_mean_size": 4.2, "mean_absolute_difference_in_changes_between_members_as_percent_of_their_mean_size": 6.3}, "RPBE against rev-vdW-DF2": {"on_each_member's_sign": {"agree": 3, "disagree": 0}, "on_each_pair's_order": {"agree": 2, "disagree": 0, "too_close_to_tell": 1}, "mean_difference": 0.0933, "mean_absolute_difference_as_percent_of_the_mean_size": 6.1, "mean_absolute_difference_in_changes_between_members_as_percent_of_their_mean_size": 25.3}}}]}